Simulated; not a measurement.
{"formula": "Cu2HfTe3", "space_group": "C2/m", "property": "point defect", "of": {"defect": "interstitial Cu"}, "method": {"name": "r²SCAN supercell at one k-point, searched from several starting structures in PBEsol, corrected for its size, and set against HSE06's band edges", "program": "VASP 6.6.1, with our DFT code for the band edges and the permittivity, and pydefect 0.10.1 for the correction", "known_error": "This sort of defect wasn't checked systematically, but donors' levels deeper than 0.1 eV were 0.4 eV from measured ones on average, and anion vacancies' 0.6 eV; formation energies were 0.5 eV off for Schottky and Frenkel pairs, nearly all in halides, and a like calculation of neutral oxygen vacancies was 0.8 eV off."}, "notes": ["Where Cu has a partly filled d or f shell, its levels are less sure, since r²SCAN misplaces such a shell.", "Only its likeliest places were calculated, so a lower one may have been missed. Only the nearest neighbours are listed, so longer bonds may be left out.", "The remaining notes are on the crystal's structure and ground state.", "The ground state's two gaps alone don't show whether spin–orbit coupling has inverted the bands.", "r²SCAN puts Cu's and Ag's filled d levels too high, so such a compound's gap is typically 0.6 to 1.1 eV too narrow, and can close."], "caution": "Some of these results are doubtful; see the notes after them.", "values": {"host_band_gap_eV": 0.55, "stable_charges": [1, 0], "transition_levels": [{"charges": "+1/0", "above_valence_band_eV": 0.49, "below_conduction_band_eV": 0.06, "kind": "shallow donor"}], "formation_energy_with_fermi_level_at_valence_band_top_eV": {"+1": 0.56, "0": 1.05, "-1": 2.38}, "formation_energy_with_fermi_level_in_mid_gap_eV": 0.83, "growth_for_these_energies": {"favours_the_defect": "most", "chemical_potentials_from_elements_at_0_K_eV": {"Cu": 0.0}, "in_equilibrium_with": ["elemental Cu"]}, "opposite_growth": {"chemical_potentials_from_elements_at_0_K_eV": {"Cu": -0.16}, "in_equilibrium_with": ["solid HfTe₂ from the Materials Project", "solid HfTe₅ from the Materials Project"], "adds_to_formation_energy_eV": 0.16}}, "structure": {"cell": {"a": 20.421, "b": 4.079, "c": 7.314, "beta": 98.89}, "sites": [["Cu", "4i", 0.0487, 0, 0.1492], ["Cu", "4i", 0.2859, 0, 0.5752], ["Hf", "4i", 0.3535, 0, 0.9469], ["Te", "4i", 0.0807, 0, 0.8226], ["Te", "4i", 0.2496, 0, 0.2176], ["Te", "4i", 0.4152, 0, 0.6389]], "relaxed_in": "r²SCAN", "starting_structure": "a measured one from the Crystallography Open Database"}, "ground_state": {"method": "r²SCAN", "program": "our DFT code", "energy_above_hull_meV_per_atom": 0, "magnetic_order": "none"}, "notes_on_the_results": {"notes": ["Charges from +3 to −1 were calculated, in a supercell of 48 atoms whose images lie 11.0 Å apart. There, at one mean-value k-point, away from Γ, VASP relaxed ten defect structures with PBEsol, and then, with r²SCAN, the best at each charge that the defect held. A relaxation stops, often at its first step in the second functional, once it is predicted to gain under 4 meV more in the first or 8 meV in the second, and that gain is counted. One that runs out of steps may have up to 50 meV left. The size correction (after Kumagai and Oba) uses a static permittivity of 11 to 22 by axis, from our DFT code's perturbation theory with r²SCAN. That functional gives this crystal a direct gap of only 0.42 eV, so the permittivity is a rough one, from a coarse k-mesh that avoids the points of high symmetry.", "Aligned by the mean electrostatic potential, HSE06's valence-band top lies 0.30 eV below r²SCAN's, and its conduction-band bottom 0.03 eV above r²SCAN's, whose gap is 0.21 eV with the supercell's settings. These values leave out spin–orbit coupling, which narrows the ground state's gap by 0.10 eV. Unless it is said below, a deep level stays put while those edges move, so its depth changes by that edge's shift.", "The level (+1/0) is shallow: no deeper state of its electron was found by a search that began in PBEsol, and a hydrogen-like model with a calculated band mass of 0.93 free-electron masses binds it by roughly 0.057 eV. No negative state was found to be stable in the gap (though the crossing (+1/−1) lies only 0.37 eV inside the conduction band).", "At a charge of +1, it has 5 Te at 2.67 to 3.15 Å and 2 Cu at 2.75 to 2.90 Å.", "At a charge of −1 it or the atoms near it can rearrange, but the best such structure that was found misses being stable by 0.79 eV where it comes nearest: it has 4 Cu at 2.47 to 2.67 Å, 3 Te at 2.58 Å and 2 Hf at 3.03 to 3.10 Å."]}, "run_times": {"this_property": ["Our DFT code, r²SCAN single point (12 atoms, 36 k-points): 8 s on 4 vCPUs (AMD EPYC 9R45).", "Our DFT code, HSE06 single point with band energies, 3 runs (12 atoms, 64 k-points): from 3.5 min (bands at 3 k-points) to 6.2 min (bands at 10 k-points) on 16 vCPUs (AMD EPYC), summing to 15 min.", "Our DFT code, HSE06 single point (12 atoms, 64 k-points): 3.0 min on 16 vCPUs (AMD EPYC).", "Our DFT code, r²SCAN single point with band energies (12 atoms, 80 k-points, bands at 4 k-points): 13 s on 4 vCPUs (Intel Xeon 6975P-C).", "Our DFT code, r²SCAN DFPT permittivity and Born charges with their ground state (12 atoms, 36 k-points): 3.2 min on 16 vCPUs (AMD EPYC).", "Our DFT code, r²SCAN DFPT Γ-point phonons with their ground state (12 atoms, 36 k-points): 29 min on 16 vCPUs (Intel Xeon).", "pydefect, finite-size charge corrections, 10 runs: 2 to 3 s each on 4 vCPUs (AMD EPYC), summing to 29 s.", "Its runs, timed or not, include those on the perfect crystal, and any on an element, but not those behind its hull of competing phases."]}}